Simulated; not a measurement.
{"formula": "AgAlO2", "space_group": "Pna2_1", "property": "point defect", "of": {"defect": "interstitial H"}, "method": {"name": "HSE06 supercell at one k-point, with the atoms held where r²SCAN left them after a search in PBEsol, and corrected for its size", "program": "VASP 6.6.1, with our DFT code for the band gap and the permittivities, and pydefect 0.10.1 for the correction", "known_error": "Hydrogen's levels were 0.09 eV from measured ones on average in eight semiconductors."}, "notes": ["Charges from +1 to −1 were calculated, in a supercell of 64 atoms whose images lie 10.3 Å apart. There, at one mean-value k-point, away from Γ, VASP relaxed 13 defect structures with PBEsol, and then, with r²SCAN, the best at each charge that the defect held. A relaxation stops, often at its first step in the second functional, once it is predicted to gain under 4 meV more in the first or 8 meV in the second, and that gain is counted. One that runs out of steps may have up to 50 meV left. The size correction (after Kumagai and Oba) uses a static permittivity of 7.6 to 9.8 by axis.", "Only its likeliest places were calculated, so a lower one may have been missed. Only the nearest neighbours are listed, so longer bonds may be left out.", "A shallow level's depth isn't the hybrid's own, since the model takes its mass and permittivity from the study in r²SCAN.", "The remaining notes are on the crystal's structure and ground state.", "A real form can lie above another if it is made at high pressure or temperature. DFT can also misrank two forms, as r²SCAN puts rutile above anatase, and hcp Co above bcc.", "r²SCAN puts Cu's and Ag's filled d levels too high, so such a compound's gap is typically 0.8 to 1.5 eV too narrow, and can close."], "caution": "Some of these results are doubtful; see the notes after them.", "structure": {"cell": {"a": 5.395, "b": 6.97, "c": 5.417}, "sites": [["Ag", "4a", 0.053, 0.135, 0], ["Al", "4a", 0.0643, 0.6245, -0.0002], ["O", "4a", 0.0313, 0.5682, 0.3145], ["O", "4a", 0.1217, 0.1735, 0.4355]], "relaxed_in": "r²SCAN", "starting_structure": "a measured one from the Crystallography Open Database"}, "values": {"host_band_gap_eV": 2.39, "stable_charges": [1, 0], "transition_levels": [{"charges": "+1/0", "above_valence_band_eV": 2.32, "below_conduction_band_eV": 0.07, "kind": "shallow donor"}]}, "ground_state": {"method": "r²SCAN", "program": "our DFT code", "energy_above_hull_meV_per_atom": 83, "magnetic_order": "none"}, "notes_on_the_results": {"notes": ["VASP then ran HSE06 on two of the defect's structures and on the perfect cell, with the atoms held. Those are the states that were stable in r²SCAN or might become so, and the hybrid hasn't tested any other charge. The valence-band top is the perfect cell's highest level, moved by r²SCAN's step from its k-point to the true top, and the gap of 2.4 eV is HSE06's by our DFT code.", "As the Fermi level rises through the gap, the defect's charge goes from +1 to 0. (+1/0) is shallow: no deeper state of its electron was found, and a hydrogen-like model with a calculated band mass of 0.39 free-electron masses binds it by roughly 0.069 eV. No negative state was found to be stable in the gap.", "Counting from the valence-band top, the study from r²SCAN's energies, in the same gap, has (+1/0) shallow, about 0.069 eV from the conduction-band bottom by a hydrogen-like model.", "At a charge of +1, it has 1 O at 1.00 Å.", "In HSE06 some of the charge is in a band at a charge of 0, so that state is left out.", "These further numbers aren't settled. A state at a charge of 0 isn't counted, since some of the charge is in a band. If it is counted, then by HSE06's own states, at +1 and 0, (+1/0) lies 0.21 eV inside the conduction band. The energy of so spread an electron depends on the cell. At its one k-point, the perfect crystal's lowest empty level lies 0.56 eV above the conduction-band bottom, and the electron gains up to 0.16 eV by exchange with itself.", "The remaining notes are on the crystal's structure and ground state.", "The crystal lies 83 meV per atom above another structure of this formula, a measured one (COD 1509232) in space group P6_3/mmc."]}, "run_times": {"this_property": ["Our DFT code, r²SCAN single point (16 atoms, 54 k-points): 9 s on 4 vCPUs (AMD EPYC).", "Our DFT code, HSE06 single point (16 atoms, 90 k-points): 58 s on 16 vCPUs (AMD EPYC).", "Our DFT code, r²SCAN single point with band energies (16 atoms, 108 k-points, bands at 4 k-points): 19 s on 4 vCPUs (AMD EPYC).", "Our DFT code, r²SCAN DFPT Γ-point phonons, permittivity and Born charges with their ground state (16 atoms, 96 k-points, further k-points of its own for the field's response): 84 s on 16 vCPUs (AMD EPYC).", "pydefect, finite-size charge corrections, 14 runs: 2 to 3 s each on 4 vCPUs (AMD EPYC), summing to 36 s.", "Its runs, timed or not, include those on the perfect crystal, and the semilocal search for the defect's structures."]}}